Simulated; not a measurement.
{"formula": "C11H21NO4", "space_group": "P2_1", "property": "relaxed structure and formation energy", "method": {"name": "r²SCAN+rVV10", "program": "dft", "known_error": "On molecular and organic crystals with hydrogen in our tests, none with a Hubbard U, it put 14 formation energies 0.1 eV per atom below their measured enthalpies, and made volumes 5% too small, on average. Its competing phases and elements may have used any of our builds. Put on one zero, their energies agreed within 0.13 meV per atom in nine of ten, but about one magnetic run in fifty ended in another state."}, "notes": ["The hull is built from a list of measured and predicted phases of these elements, in the same method. Most of those were relaxed by a learned potential and then loosely by DFT, which in a few left the potential's cell as it was.", "The formation energy leaves out zero-point energy, which matters with so much hydrogen.", "The cohesive energy is relative to free atoms, and not to free molecules.", "An organic compound can lie far above the hull and still keep, since its bonds change only over high barriers.", "The groups are judged by their atoms' distances, and leave out bonds to metals.", "A label such as C1 counts that element's sites, in the structure's order.", "The formation energy is relative to graphite, H₂ molecules, O₂ molecules and N₂ molecules.", "Our list of phases has no other structure of this formula, so none was compared.", "In a crystal of molecules, the gap in r²SCAN+rVV10 was typically 35 to 45% narrower than by G₀W₀ in our tests."], "structure": {"cell": {"a": 5.638, "b": 11.832, "c": 8.924, "beta": 106.82}, "sites": [["C", "2a", 0.0144, 0, 0.106], ["C", "2a", 0.0446, 0.6819, 0.0431], ["C", "2a", 0.0519, 0.0618, 0.9656], ["C", "2a", 0.1148, 0.5155, 0.3154], ["C", "2a", 0.3151, 0.3452, 0.672], ["C", "2a", 0.3221, 0.0574, 0.9686], ["C", "2a", 0.3254, 0.4537, 0.5822], ["C", "2a", 0.3626, 0.2335, 0.4445], ["C", "2a", 0.3633, 0.3416, 0.3523], ["C", "2a", 0.3775, 0.873, 0.6563], ["C", "2a", 0.4594, 0.2519, 0.6199], ["H", "2a", 0.0182, 0.7255, 0.1443], ["H", "2a", 0.0581, 0.2269, 0.0624], ["H", "2a", 0.092, 0.915, 0.114], ["H", "2a", 0.0797, 0.1519, 0.4894], ["H", "2a", 0.103, 0.0471, 0.2126], ["H", "2a", 0.1225, 0.3192, 0.653], ["H", "2a", 0.1827, 0.4936, 0.9048], ["H", "2a", 0.1519, 0.7638, 0.7076], ["H", "2a", 0.24, 0.6837, 0.0476], ["H", "2a", 0.2077, 0.519, 0.609], ["H", "2a", 0.2521, 0.3262, 0.2324], ["H", "2a", 0.2406, 0.8698, 0.5404], ["H", "2a", 0.3538, 0.1053, 0.8721], ["H", "2a", 0.3798, 0.9699, 0.9616], ["H", "2a", 0.3929, 0.3614, 0.7972], ["H", "2a", 0.344, 0.7739, 0.3506], ["H", "2a", 0.3843, 0.9604, 0.6979], ["H", "2a", 0.4342, 0.0952, 0.078], ["H", "2a", 0.4493, 0.1724, 0.6802], ["H", "2a", 0.482, 0.1733, 0.407], ["H", "2a", 0.5166, 0.4856, 0.6169], ["O", "2a", 0.0201, 0.5985, 0.359], ["O", "2a", 0.1022, 0.4943, 0.1664], ["O", "2a", 0.1141, 0.1908, 0.4009], ["O", "2a", 0.3102, 0.7993, 0.7618], ["N", "2a", 0.2457, 0.4345, 0.4129]], "relaxed_in": "r²SCAN+rVV10", "before_relaxation": {"source": "a measured one from the Crystallography Open Database", "space_group": "P2_1", "cell": {"a": 5.799, "b": 12.027, "c": 9.054, "beta": 107.07}, "sites": [["C", "2a", 0.0204, 0, 0.1024], ["C", "2a", 0.045, 0.6758, 0.0499], ["C", "2a", 0.0563, 0.0596, 0.9632], ["C", "2a", 0.1083, 0.5117, 0.3144], ["C", "2a", 0.3071, 0.3464, 0.6658], ["C", "2a", 0.3185, 0.0581, 0.9674], ["C", "2a", 0.3205, 0.4521, 0.5763], ["C", "2a", 0.343, 0.2338, 0.4422], ["C", "2a", 0.3463, 0.3379, 0.3487], ["C", "2a", 0.4004, 0.8672, 0.6592], ["C", "2a", 0.4413, 0.2517, 0.6157], ["H", "2a", 0.0194, 0.7126, 0.1404], ["H", "2a", 0.0368, 0.2179, 0.0434], ["H", "2a", 0.0733, 0.9226, 0.1028], ["H", "2a", 0.076, 0.161, 0.471], ["H", "2a", 0.1155, 0.0371, 0.1971], ["H", "2a", 0.1361, 0.3252, 0.6479], ["H", "2a", 0.1508, 0.5019, 0.9028], ["H", "2a", 0.208, 0.7663, 0.72], ["H", "2a", 0.2181, 0.6724, 0.0611], ["H", "2a", 0.2196, 0.5105, 0.6034], ["H", "2a", 0.2438, 0.3232, 0.2408], ["H", "2a", 0.2827, 0.8625, 0.5551], ["H", "2a", 0.3375, 0.097, 0.8766], ["H", "2a", 0.3728, 0.981, 0.967], ["H", "2a", 0.3787, 0.3603, 0.7778], ["H", "2a", 0.3845, 0.7696, 0.3568], ["H", "2a", 0.3982, 0.9441, 0.6982], ["H", "2a", 0.4155, 0.0954, 0.0614], ["H", "2a", 0.4223, 0.1827, 0.6705], ["H", "2a", 0.4442, 0.1761, 0.4114], ["H", "2a", 0.4891, 0.4792, 0.6055], ["O", "2a", 0.0205, 0.5936, 0.3583], ["O", "2a", 0.0884, 0.4896, 0.1657], ["O", "2a", 0.0985, 0.1945, 0.4005], ["O", "2a", 0.3389, 0.7904, 0.7608], ["N", "2a", 0.2363, 0.4316, 0.4086]]}}, "values": {"formation_energy_eV_per_atom": -0.355, "energy_above_hull_meV_per_atom": 119, "cohesive_energy_eV_per_atom": 4.41, "band_gap_eV": 5.53, "gap_is_direct": false, "least_direct_gap_eV": 5.56, "density_g_per_cm3": 1.35, "volume_Å3_per_atom": 7.7, "magnetic_order": "none", "covalent_groups_of_non_metals_per_formula_unit": {"C11H21NO4": 1}, "dimensions_of_bonding": 0, "is_polar": true, "nearest_neighbours_Å": {"H–O": 0.98, "C–H": 1.09, "C–O": 1.23, "C–N": 1.36}, "neighbours": {"C1, C2 and C6": "3 H at 1.09 Å and 1 C at 1.52 Å", "C3": "1 O at 1.48 Å and 3 C at 1.52 Å", "C4": "2 O at 1.23 and 1.34 Å and 1 N at 1.36 Å", "C5 and C11": "2 H at 1.09 Å (106 to 107° apart) and 2 C at 1.52 Å (C–C–C 110 to 111°)", "C7": "2 H at 1.09 and 1.10 Å (108° apart), 1 N at 1.46 Å and 1 C at 1.52 Å (N–C–C 111°)", "C8": "1 H at 1.10 Å, 1 O at 1.43 Å and 2 C at 1.52 Å", "C9": "1 H at 1.09 Å, 1 N at 1.47 Å and 2 C at 1.52 and 1.53 Å", "C10": "2 H at 1.10 Å (107° apart), 1 O at 1.41 Å and 1 C at 1.53 Å (O–C–C 109°)", "H1, H2, H3, H5, H6, H7, H9, H10, H11, H12, H13, H14, H15, H16, H17, H18, H19, H20 and H21": "1 C at 1.09 to 1.10 Å", "H4": "1 O at 0.98 Å, facing 1 O at 1.73 Å (O–H···O 171°)", "H8": "1 O at 0.98 Å, facing 1 O at 1.76 Å (O–H···O 174°)", "O1": "1 C at 1.23 Å", "O2": "2 C at 1.34 and 1.48 Å (123° apart)", "O3 and O4": "1 H at 0.98 Å and 1 C at 1.41 to 1.43 Å", "N": "3 C (1 at 1.36, 1 at 1.46 and 1 at 1.47 Å)"}, "lowest_mixture_of_other_formulas": [{"formula": "CH4", "space_group": "I-43m", "share_of_atoms": 0.338, "formation_energy_eV_per_atom": -0.258, "structure_is_from": "the Materials Project"}, {"formula": "H2O", "space_group": "R-3", "share_of_atoms": 0.243, "formation_energy_eV_per_atom": -1.067, "structure_is_from": "the Materials Project"}, {"formula": "C", "share_of_atoms": 0.23}, {"formula": "NH3·H2O", "space_group": "Pbca", "share_of_atoms": 0.189, "formation_energy_eV_per_atom": -0.675}], "energy_above_that_mixture_meV_per_atom": 119}, "measured": ["Measured at 120 K: a = 5.799 Å, b = 12.027 Å, c = 9.054 Å and β = 107.07° (Journal of Organic Chemistry, 2010; COD 4025258). The relaxed volume is 5.6% smaller. In the measured cell, the relaxed fractional coordinates put every atom but H within 0.19 Å of its measured place, and every H within 0.32 Å. A measured place of H is often rough, above all where it was found with X-rays, which hardly see H and put it too near the atom that it is bonded to."], "notes_on_the_results": {"notes": ["DFT reaches this structure both by itself and after a learned potential has taken the relaxation's first steps. No distortion of lower symmetry was looked for, except any that an order of spins or orbitals brings, so the crystal may be unstable against one.", "Its volume ends 6% smaller than in the measured structure from which it began. The calculation leaves out thermal and zero-point expansion.", "The strongest bonds, judged by their lengths, form separate C₁₁H₂₁O₄N groups, and the shortest contact between those is H–O at 1.73 Å. Between atoms other than H it is O–O at 2.70 Å.", "No moments survive from a start with parallel spins.", "The band gap is indirect, from a point near k = (0.41, 0, −0.59) to Γ. The least direct gap lies at Γ. Here k is in the reciprocal axes of the conventional cell."]}, "run_times": {"relaxation_and_ground_state": ["The learned potential PET-MAD, first guess at the structure, which DFT may not use (74 atoms): 46 s on 4 vCPUs (AMD EPYC).", "r²SCAN+rVV10 single point, 2 runs (74 atoms, 20 k-points, spin-polarised): 28 to 37 s each on 16 vCPUs (Intel Xeon).", "r²SCAN+rVV10 relaxation, 4 runs (74 atoms): from 14 s (12 k-points, 3 steps) to 75 s (20 k-points, 12 steps) on 16 vCPUs (Intel Xeon), summing to 3.5 min.", "r²SCAN+rVV10 single point with band energies, 2 runs (74 atoms, 24 k-points): 23 s (bands at 25 k-points) and 75 s (bands at 75 k-points) on 16 vCPUs (Intel Xeon).", "Together these used 1.7 vCPU-hours."]}}